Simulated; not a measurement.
{"property": "energy of a planar fault in a random alloy", "host": "GaAs", "host_structure": "zinc-blende", "alloy": "GaAs(1−x)P(x) at x = 0.25", "fault": "intrinsic stacking fault on (1 1 1)", "series": ["The intrinsic stacking fault on (1 1 1) in zinc-blende GaAs(1−x)P(x)"], "definition": "The energy is the excess over the same cell before it slips, for each unit of area. It's the mean over six planes, each slipped in turn in its three directions, with no atoms changing places, and so with no segregation. The alloy is taken as random, in the host's structure, and needn't be stable so.", "method": "r²SCAN, with plane waves and PAW, in a leaning periodic cell of 144 atoms with no vacuum, and one fault in its 19 Å. The cell is a special quasirandom one of our own making, with as many guests in each plane, annealed so that their pairs, and the changes in those on slipping, are near a random alloy's. Its volume and atoms were relaxed. After each slip the atoms and the cell's height relaxed again. The plane waves faded out smoothly about a cutoff of 390 eV, with Gaussian smearing of 0.02 eV, and energies are taken to zero width. It was relaxed on 2×2×1 k-points, and its energy is on 3×3×1. The DFT code's search for lower electronic states ran on each final structure, and included magnetic ones. HSE06 and PBEsol repeated every slip as single points on r²SCAN's structures, at 300 and 300 eV. The structures were scaled by 0.999 for PBEsol, which brings the pure host to that functional's own volume. HSE06 took the coarser mesh, and its energies add r²SCAN's change from that to the finer one. There is no spin–orbit coupling, and no vibration or temperature. r²SCAN took 3 such cells, from different seeds, and the energy is their mean. The other methods took the first alone, and add r²SCAN's change from that to the mean. The details below are the first's.", "known_errors": "The changes from the pure host missed their check against six measured alloys, of Cu, Ag, Ni and Ge. All fell, as measured, but five fell too far, and the median error was 91% (19 mJ/m²). In Cu that can take the energy below zero, where the measured ones stay positive. The one semiconductor was GeSi, whose measured change is within its own error. Real alloys needn't be random. Denser k-meshes moved three metallic alloys' energies by about 2 mJ/m² or less, which is up to a third of a small one. Six pure metals in this short cell were within 3 mJ/m² of their own records, which is 16% for Ag. Dilute cells from different seeds can be alike, and then understate the error.", "fault_energy_mJ_per_m2": {"r2SCAN": 49.3, "HSE06": 41.6, "PBEsol": 43.5}, "agreement": "The methods agree on the sign. They span 7.7, or 17% of their mean size.", "by_cell_r2SCAN_mJ_per_m2": [49.2, 49.2, 49.4], "by_slip_mJ_per_m2": {"r2SCAN": [49.7, 49.5, 48.9, 47.2, 49.7, 50.7, 49.6, 49.9, 48.5, 47.6, 49.3, 50.0, 48.2, 50.9, 48.3, 48.3, 49.9, 49.6], "HSE06": [42.1, 41.9, 41.2, 39.5, 42.0, 43.1, 41.9, 42.3, 40.8, 39.9, 41.7, 42.4, 40.5, 43.2, 40.6, 40.6, 42.2, 41.9], "PBEsol": [44.0, 43.7, 43.1, 41.4, 43.9, 45.1, 43.8, 44.2, 42.7, 41.8, 43.5, 44.3, 42.4, 45.2, 42.5, 42.5, 44.1, 43.9]}, "standard_deviation_of_single_slips_r2SCAN_mJ_per_m2": 1.0, "at_the_fault_r2SCAN": {"on_the_coarser_mesh_mJ_per_m2": 49.2, "expansion_along_the_normal_ang": 0.033, "bonds_across_a_plane": {"As–Ga": {"count": 27.0, "mean_ang": 2.45}, "Ga–P": {"count": 9.0, "mean_ang": 2.38}}}, "before_the_slip_r2SCAN": {"a_ang": 5.611, "a_over_the_host's": 0.99, "bonds_in_the_cell": {"As–Ga": {"count": 216.0, "mean_ang": 2.447}, "Ga–P": {"count": 72.0, "mean_ang": 2.379}}, "mean_bader_charges_e": {"Ga": 0.81, "P": -0.91, "As": -0.78}, "cell_ang": [[11.903, -6.872, 0.0], [0.0, 13.745, 0.0], [0.0, 0.0, 19.438]], "atoms_ang": ["Ga 1.983 1.142 0.457", "Ga 3.977 4.575 0.410", "Ga 5.975 1.126 0.400", "Ga 7.986 4.553 0.385", "Ga 9.961 1.168 0.421", "Ga -0.067 11.435 0.384", "Ga 1.921 7.980 0.380", "Ga 3.962 -2.306 0.406", "Ga 5.942 8.022 0.423", "Ga 7.991 -2.311 0.454", "Ga 9.918 -5.642 0.380", "Ga -0.046 4.618 0.356", "P 1.989 1.140 2.833", "As 3.968 4.570 2.849", "As 5.973 1.131 2.837", "As 7.940 4.565 2.835", "P 9.920 1.135 2.811", "As -0.007 11.449 2.825", "As 1.956 8.021 2.833", "As 3.982 -2.285 2.849", "As 5.955 8.037 2.876", "P 7.957 -2.291 2.835", "As 9.917 -5.698 2.831", "As -0.027 4.586 2.806", "Ga 3.935 2.251 3.626", "Ga 5.957 5.722 3.701", "Ga 7.996 2.256 3.633", "Ga 9.917 5.734 3.641", "Ga -0.062 9.138 3.644", "Ga 1.988 -1.101 3.625", "Ga 3.944 9.168 3.704", "Ga 6.021 -1.174 3.623", "Ga 7.947 -4.515 3.688", "Ga 9.869 -1.113 3.606", "Ga 0.047 2.272 3.609", "Ga 1.963 5.724 3.634", "As 3.975 2.304 6.068", "P 5.955 5.752 6.073", "As 7.947 2.294 6.088", "As 9.900 5.728 6.088", "As 0.002 9.172 6.095", "As 1.997 -1.161 6.074", "P 3.983 9.151 6.081", "As 5.977 -1.172 6.075", "P 7.908 -4.589 6.062", "As 9.886 -1.142 6.063", "As -0.013 2.292 6.054", "As 1.997 5.743 6.073", "Ga 0.001 -0.003 6.884", "Ga 1.975 3.443 6.885", "Ga 3.989 0.000 6.880", "Ga 5.964 3.504 6.864", "Ga 7.924 0.010 6.973", "Ga 9.917 3.437 6.970", "Ga -0.014 6.867 6.884", "Ga 2.046 10.269 6.908", "Ga 4.018 6.900 6.839", "Ga 5.951 -3.494 6.844", "Ga 7.890 6.902 6.835", "Ga 9.851 -3.465 6.845", "As 0.003 -0.030 9.321", "As 1.981 3.439 9.322", "As 3.988 -0.012 9.324", "As 5.987 3.422 9.322", "P 7.937 0.029 9.353", "P 9.920 3.410 9.348", "As -0.030 6.905 9.323", "P 1.977 10.301 9.290", "As 3.973 6.888 9.291", "As 5.948 -3.428 9.293", "As 7.938 6.855 9.291", "As 9.897 -3.420 9.295", "Ga 1.993 1.137 10.133", "Ga 3.986 4.581 10.123", "Ga 5.990 1.114 10.179", "Ga 7.996 4.557 10.153", "Ga 9.868 1.166 10.161", "Ga -0.002 11.377 10.074", "Ga 1.981 8.070 10.091", "Ga 3.914 -2.326 10.097", "Ga 5.967 8.022 10.126", "Ga 7.925 -2.216 10.114", "Ga 9.914 -5.726 10.114", "Ga -0.013 4.601 10.123", "As 2.005 1.148 12.574", "As 3.995 4.562 12.565", "P 5.981 1.156 12.568", "P 7.947 4.544 12.533", "P 9.884 1.148 12.550", "As -0.024 11.418 12.525", "As 1.965 8.025 12.540", "As 3.979 -2.276 12.546", "As 5.966 8.010 12.561", "As 7.936 -2.238 12.568", "As 9.911 -5.748 12.555", "As -0.021 4.601 12.567", "Ga 4.037 2.257 13.392", "Ga 6.020 5.688 13.329", "Ga 7.943 2.290 13.315", "Ga 9.868 5.673 13.342", "Ga -0.076 9.121 13.348", "Ga 1.963 -1.165 13.353", "Ga 3.964 9.167 13.364", "Ga 5.953 -1.074 13.399", "Ga 7.944 -4.551 13.364", "Ga 9.917 -1.076 13.415", "Ga -0.006 2.293 13.375", "Ga 1.994 5.724 13.366", "P 3.994 2.266 15.773", "As 5.960 5.705 15.773", "As 7.931 2.263 15.773", "As 9.913 5.708 15.798", "As -0.033 9.135 15.802", "As 2.003 -1.134 15.790", "As 3.978 9.182 15.799", "P 5.961 -1.115 15.783", "As 7.946 -4.540 15.805", "P 9.911 -1.133 15.806", "As -0.001 2.316 15.815", "As 1.965 5.716 15.813", "Ga 0.002 0.010 16.603", "Ga 2.056 3.389 16.579", "Ga 4.024 0.027 16.569", "Ga 5.917 3.392 16.572", "Ga 7.941 -0.054 16.571", "Ga 9.897 3.418 16.670", "Ga -0.062 6.841 16.658", "Ga 1.967 10.304 16.593", "Ga 3.972 6.873 16.591", "Ga 5.955 -3.355 16.583", "Ga 7.930 6.887 16.606", "Ga 9.921 -3.360 16.644", "As -0.015 0.009 19.046", "As 1.976 3.435 19.031", "As 3.969 0.000 19.024", "As 5.967 3.424 19.015", "As 7.977 -0.016 19.031", "P 9.918 3.410 19.048", "P -0.034 6.873 19.038", "As 1.949 10.295 19.030", "As 3.954 6.871 19.033", "As 5.978 -3.420 19.035", "As 7.946 6.880 19.044", "P 9.921 -3.396 19.028"]}, "run_times": ["r²SCAN relaxation of the perfect crystal, in the DFT code (2 atoms): 9 s on 8 vCPUs (AMD EPYC).", "r²SCAN relaxation and single point of the perfect alloy, in the DFT code, 3 runs (144 atoms): 381 to 506 s each on 16 vCPUs (AMD EPYC).", "r²SCAN relaxation and single point of the alloy, slipped on one plane, in the DFT code, 54 runs (144 atoms): 405 to 777 s each on 16 vCPUs (AMD EPYC).", "HSE06 single points on r²SCAN's structures, in the DFT code (144 atoms): 272 s on one H100.", "PBEsol search for the perfect crystal's volume, in the DFT code (2 atoms): 3 s on 8 vCPUs (AMD EPYC).", "PBEsol single points on r²SCAN's structures, in the DFT code, 19 runs (144 atoms): 128 to 186 s each on 16 vCPUs (AMD EPYC)."]}